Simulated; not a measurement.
{"formula": "K3Cu3Th2S7", "space_group": "Cmcm", "property": "refractive index and optical absorption", "method": {"name": "r²SCAN by independent particles, moved to HSE06's gap, without excitons, local fields, phonons or spin–orbit coupling", "program": "dft", "known_error": "In our tests on 54 crystals with direct gaps over 1.2 eV, it missed the refractive index measured below the gap by 3% on average, while Abbe numbers were about a quarter too high, and absorption near the edge was often only half the measured."}, "notes": ["The onsets share the error of HSE06's gap. In our tests on 80 compounds of Cu or Ag, HSE06 missed the measured gap by 0.35 eV on average, and was usually too narrow.", "Coordinates of k are in the reciprocal axes of the conventional cell.", "The remaining notes are on the crystal's structure and ground state.", "r²SCAN puts Cu's and Ag's filled d levels too high, so such a compound's gap is typically 0.6 to 1.1 eV too narrow, and can close."], "caution": "Some of these results are doubtful; see the notes after them.", "values": {"refractive_index_at_long_wavelengths": 2.31, "electronic_permittivity": 5.35, "refractive_index_at_589_nm": 2.45, "refractive_index_at_589_nm_by_polarisation": {"along a": 2.52, "along b": 2.28, "along c": 2.56}, "birefringence_at_long_wavelengths": 0.211, "birefringence_at_589_nm": 0.273, "abbe_number": null, "onset_of_direct_absorption_at_1_per_μm_eV": 2.89, "onset_above_band_gap_eV": 0.56, "onset_of_direct_absorption_at_10_per_μm_eV": 3.66, "direct_absorption_at_589_nm_per_μm": 0, "efficiency_of_an_ideal_solar_cell_0.5_μm_thick_by_direct_absorption_percent": 6.9}, "structure": {"cell": {"a": 4.057, "b": 14.174, "c": 24.697}, "sites": [["K", "4c", 0, 0.0692, 0.25], ["K", "8f", 0, 0.4541, 0.5619], ["Cu", "4c", 0, 0.3416, 0.25], ["Cu", "8f", 0, 0.2626, 0.037], ["Th", "8f", 0, 0.1905, 0.6418], ["S", "4c", 0, 0.7495, 0.25], ["S", "8f", 0, 0.1427, 0.532], ["S", "8f", 0, 0.1818, 0.1196], ["S", "8f", 0, 0.4345, 0.1728]], "relaxed_in": "r²SCAN", "starting_structure": "a measured one from the Crystallography Open Database"}, "measured": ["The measured optical gap is 2.49 eV, at an unstated temperature, by optical spectroscopy, taken here to be of the form with space group Cmcm (Selby et al., Inorganic Chemistry, 2005).", "A measured optical gap includes the effect of vibrations, which usually narrow it, by as much as 1 eV in the widest gaps. The exciton's binding lowers it too, and only some calculations include that. It can lie above a calculated one where the gap is indirect or forbidden, or where it is read from a Tauc plot, which depends on the kind of transition that is assumed."], "ground_state": {"method": "r²SCAN", "program": "dft", "energy_above_hull_meV_per_atom": 0, "magnetic_order": "none"}, "notes_on_the_results": {"notes": ["Every transition is moved up by 0.71 eV, which makes the least direct gap 2.32 eV, as in HSE06. That is also its band gap.", "The transition across r²SCAN's least direct gap, at the zone-boundary point k = (0, 1, 0), is forbidden or nearly so: its Kane energy 2|p|²/m is under 0.01 eV. The first transition at that point whose mean Kane energy is 1 eV or more lies 1.48 eV higher.", "Direct absorption that is under 1 per μm, but can still matter in a thick piece, begins at the least direct gap of 2.32 eV.", "Some polarisation reaches 1 per μm at 2.64 eV, but from 2.67 to 2.87 eV none does, and only at 2.90 eV do they all. By axis, it is first reached at 2.64 eV along a, 2.87 eV along b and 2.90 eV along c. In between, the strongest absorption falls back to 0.72 per μm, at 2.72 eV.", "Up to 9 eV, the mean ε₂, smoothed by 0.1 eV, has peaks of 6.5 at 4.4 eV and 6.3 at 6.8 eV.", "The mean index rises by 0.1363 from 656 to 486 nm, for an Abbe number of 10.7, which doesn't count, since the crystal absorbs at or near those wavelengths.", "Sunlight (AM1.5G) offers 8.6 mA/cm² above the band gap of 2.32 eV, of which a film 500 nm thick on a mirror, with no reflection at its front, absorbs 3.8. With only the radiative loss of a perfect absorber with that gap, a film's efficiency would be 6.9%.", "A weaker band lies below the main absorption, and the onset at 1 per μm may be either's.", "The remaining notes are on the crystal's structure and ground state.", "The crystal's relaxation began in space group Pbcn with 60 atoms in the primitive cell, and ended within 0.03 Å of the higher symmetry of space group Cmcm."]}, "run_times": {"this_property": ["HSE06 single point with band energies (30 atoms, 20 k-points, bands at 2 k-points): 1.7 min on 32 vCPUs (Intel Xeon).", "r²SCAN single point with independent-particle optics (30 atoms, 40 k-points, 20-point k-mesh for the optics, 329 bands, k·p interpolation between the k-points): 61 s on 16 vCPUs (AMD EPYC).", "r²SCAN single point with independent-particle optics (30 atoms, 40 k-points, 1 k-point for the optics, 99 empty bands): 23 s on 16 vCPUs (AMD EPYC).", "Together these used 76 vCPU-minutes."]}}